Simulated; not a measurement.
{"step": "CHCHCHCHC* → CCHCHCHC* + H*", "face": "Ru(10-15)", "about": "Part of a network of reactions for the thermal atomic layer deposition of Ru on itself. The slab was cut from the crystal at rev-vdW-DF2's lattice (a = 2.711, c = 4.276 Å), and is 7.2 Å thick, with its lowest 50% of atoms held. It has narrow (0001) terraces, between steps of both close-packed sorts. In rev-vdW-DF2's tests of this slab with Cl, CO and an adatom, a finer k-mesh than the energies' moved an energy of adsorption by up to 0.01 eV (0.6%), a wider cell (where the site was the same) by 0.01 eV (0.6%), and more held layers by 0.13 eV (7.0%), where the percentages are of those energies' mean size.", "method": "Plane-wave PAW DFT in our DFT code. rev-vdW-DF2 made the structures and vibrations, from starts that learned potentials proposed, and r²SCAN+rVV10, optB88-vdW and RPBE are single points on those structures. optB88-vdW is close kin to rev-vdW-DF2, so their agreement shows little, and RPBE has no dispersion, so it binds large fragments too weakly. A star marks what is adsorbed. Each fragment is alone in its cell on a clean face, where a film that grows is crowded and rough. Energies are electronic, with no zero-point energy unless they say so. The slab is Ru80, with its lowest 40 atoms held, in a cell of 1.35 nm² by 22.5 Å, with a dipole correction. Its k-mesh is 2×2 shifted for structures and 3×3 for energies, which are extrapolated from a Gaussian smearing of 0.2 eV. Each energy had a search for lower electronic states. rev-vdW-DF2's also tested for a magnet, and the other methods have spin only where it found one. Wavenumbers are with the slab held still, so by the reduced mass the stretch of a bond to one of its atoms is too low, by up to about half where that atom is much the lighter. Reactants and products are each at their lowest found, and apart, from runs that aren't among those timed here. Atoms count as bonded within 1.22 times the sum of their covalent radii plus 0.1 Å, and hollows of different stacking aren't told apart.", "search": "The learned potential PET-MAD began 18 scans and 40 guesses with the bonds half made, and refined the lowest, which it also tried at 24 other places. Another learned potential climbed from 32 copies of the lowest tops. DFT tried 1 of the lowest paths, and a lower one may exist. Moves between sites and conformers are taken to be faster than the step. One calculator jumped between all these structures, which is the likely cause of any warning on its trajectory's energy.", "known_errors": ["Against 15 barriers of small molecules on Ru, Rh, Ir and NiAl, derived from measurements (three are those of functionals that match molecular beams, one of them RPBE), the mean absolute error was 0.41 eV (46% of the mean size) in rev-vdW-DF2, 0.50 (55%) in r²SCAN+rVV10, 0.35 (39%) in optB88-vdW and 0.16 (18%) in RPBE. On average rev-vdW-DF2 put the 7 from the gas 0.56 eV (77%) too low, the 5 splittings on the surface 0.29 eV (31%) too low and the 3 recombinations 0.28 eV (22%) too high. In rev-vdW-DF2, 29 differences between them of over 0.2 eV (0.87 on average) were 58% off, and 86% had the right sign. So rev-vdW-DF2 missed our pass mark (0.2 eV and 25%, with differences under 50% off and 85% right in sign). RPBE met it. Trends between faces are barely tested. No measured case had a halogen, a precursor or a large ligand, or was on Mo or a silicide.", "A random 162 steps were searched again on PET-MAD alone, about three times as hard and from another seed. In rev-vdW-DF2 its top was over 0.1 eV lower (about 14% of a typical barrier) in 24, and that much higher in 11. Only 10 of the lower ones were converged saddles that lead to the products, and those were at most 0.5 eV lower.", "As a test of the program alone, VASP made r²SCAN+rVV10 single points on the same structures for 1099 steps of smaller fragments without spin. Its barriers differed from our DFT code's by a mean 0.004 eV (0.6% of their mean size), and by at most 0.03."], "outcome": "The top is a saddle that was converged on DFT's forces, with a negative curvature along its mode. DFT relaxations from its two sides gave the structures before and after it. Those could stop at 0.05 eV/Å, so either may be a shelf and no true minimum.", "top_above_the_reactants_eV": {"rev-vdW-DF2": 0.06, "r²SCAN+rVV10": 0.06, "optB88-vdW": 0.07, "RPBE": 0.07, "range": "0.01 eV, of values near zero (0.01 eV without RPBE)"}, "reaction_energy_eV": {"rev-vdW-DF2": -0.72, "r²SCAN+rVV10": -0.76, "optB88-vdW": -0.76, "RPBE": -0.76, "range": "0.04 eV, 5% of their mean size (0.04 eV without RPBE)", "signs": "agree"}, "rates": {"about": "By transition-state theory, at kT/h over the highest in free energy of the top and the two sides, with no tunnelling, diffusion or count of equivalent paths. Where two fragments meet, a constant is per site, and is to be multiplied by both coverages. The adsorbate's atoms vibrate harmonically on a rigid slab, with imaginary modes and those under 50 cm⁻¹ raised to that, which understates the entropy of what is loosely bound.", "°C": [200, 300, 400], "forward": "In every method its free energy only falls, so it's at the theory's ceiling of kT/h, about 1e13 per s.", "backward": {"rev-vdW-DF2_zero_point_change_to_the_top_eV": -0.02, "rev-vdW-DF2_prefactor_over_the_top_at_300_°C_per_s": "7.5e+12", "log10_rate_constant_per_s": {"rev-vdW-DF2": [4.6, 6.1, 7.2], "r²SCAN+rVV10": [4.2, 5.7, 6.9], "optB88-vdW": [4.2, 5.8, 6.9], "RPBE": [4.2, 5.8, 6.9], "range": [0.4, 0.4, 0.3], "range_without_RPBE": [0.4, 0.4, 0.3]}}}, "in_rev-vdW-DF2": {"apart": {"CHCHCHCHC*": "C to 3 Ru (×2); C to 1 Ru (×2); C to 2 Ru; H to 1 Ru", "CCHCHCHC*": "C to 3 Ru (×2); C to 1 Ru (×3)", "H*": "H to 2 Ru"}, "along_the_path": {"before": {"eV_against_the_top_on_the_structures_mesh": -0.07, "parting_C8–H9_Å": 1.22, "bonded": "C to 3 Ru (×2); C to 2 Ru (×2); C to 1 Ru; H to 1 Ru"}, "top": {"eV_against_the_top_on_the_structures_mesh": 0.0, "parting_C8–H9_Å": 1.5, "bonded": "C to 3 Ru (×2); C to 2 Ru (×2); C to 1 Ru; H to 1 Ru"}, "after": {"eV_against_the_top_on_the_structures_mesh": -0.75, "parting_C8–H9_Å": 3.28, "bonded": "C to 3 Ru (×2); C to 1 Ru (×3); H to 3 Ru"}}, "at_the_top": {"bonds_to_the_slab_Å": {"C1–Ru(s)": [2.02, 2.05, 2.06], "C2–Ru(s)": [2.52, 2.54], "C4–Ru(s)": [2.16], "C6–Ru(s)": [2.37, 2.48], "C8–Ru(s)": [2.05, 2.07, 2.09], "H9–Ru(s)": [1.68]}, "own_bonds_Å": {"C1–C2": 1.45, "C2–H3": 1.1, "C2–C4": 1.45, "C4–H5": 1.09, "C4–C6": 1.45, "C6–H7": 1.11, "C6–C8": 1.47}, "bader_charge_e": -1.17, "bader_charges_e": {"C1": -0.47, "C2": -0.12, "H3": 0.05, "C4": -0.12, "H5": 0.05, "C6": -0.14, "H7": 0.04, "C8": -0.42, "H9": -0.04}, "work_function_eV": {"clean": 4.87, "with_it": 4.51}, "d_band_centre_of_the_bonded_atoms_when_clean_eV": -1.45, "largest_move_of_a_slab_atom_Å": 0.14, "wavenumbers_cm-1": "694i 183 238 302 331 366 395 432 458 480 515 583 689 724 783 872 901 1037 1108 1132 1260 1309 1344 1817 2885 2940 3058", "structure_Å": "C1 0.00 0.00 -0.01; C2 0.88 -0.01 1.13; H3 0.86 0.85 1.82; C4 1.49 -1.21 1.65; H5 2.00 -1.14 2.62; C6 1.29 -2.54 1.10; H7 1.54 -3.37 1.80; C8 0.32 -2.81 0.04; H9 -0.93 -2.97 0.85; Ru(s) 0.45 -1.38 -1.46; Ru(s) 0.16 1.36 -1.50; Ru(s) -1.96 -0.24 -0.63; Ru(s) 2.78 -1.12 -0.08; Ru(s) 2.42 1.58 -0.11; Ru(s) 3.03 -3.85 -0.11; Ru(s) 0.75 -4.11 -1.47; Ru(s) -1.64 -2.99 -0.67"}}, "run_times": ["a search for a fragment's poses with the learned potential PET-MAD (89 atoms): 544 s on 16 vCPUs (AMD EPYC).", "a search for a step's saddles with the learned potential PET-MAD (89 atoms): 580 s on 16 vCPUs (AMD EPYC).", "rev-vdW-DF2 search for a saddle and its ends in our DFT code, with the learned potential PET-MAD choosing the steps (89 atoms): 851 s on 16 vCPUs (Intel Xeon).", "rev-vdW-DF2 relaxation of a slab in our DFT code (80 atoms): 45 s on 16 vCPUs (AMD EPYC).", "rev-vdW-DF2 single point on a slab in our DFT code, with a search for lower electronic states, 3 runs (80 to 89 atoms): 29 to 407 s each on 16 vCPUs (AMD EPYC).", "r²SCAN+rVV10 single point on a slab in our DFT code, with a search for lower electronic states, 2 runs (80 to 89 atoms): 156 to 318 s each on 16 vCPUs (AMD EPYC).", "optB88-vdW single point on a slab in our DFT code, with a search for lower electronic states, 2 runs (80 to 89 atoms): 54 to 96 s each on 16 vCPUs (AMD EPYC, Intel Xeon).", "RPBE single point on a slab in our DFT code, with a search for lower electronic states, 2 runs (80 to 89 atoms): 37 to 62 s each on 16 vCPUs (AMD EPYC).", "searches for saddles and their ends with a learned potential, and not DFT (89 atoms): 29 s on one shared H100.", "rev-vdW-DF2 force constants of an adsorbate by finite differences in our DFT code, 2 runs (89 atoms): 605 to 772 s each on 16 vCPUs (AMD EPYC)."]}